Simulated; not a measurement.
{"formula": "C9H21ClF3N3Si", "space_group": "R3c", "property": "band gap under pressure", "method": {"name": "r²SCAN+rVV10, from cells of slightly less and more volume with the shape and atoms relaxed, at 0 K", "program": "dft", "known_error": "In our tests of r²SCAN on nine mostly stiff crystals without moments, the gap's dE/d ln V was on average 1.0 eV from the measured one and its dE/dP 7 meV per GPa, though a soft crystal's error per GPa can be many times that."}, "notes": ["Its molecules, chains or layers are only weakly bound to one another, so the modulus, and any slope per GPa, is rough.", "The remaining notes are on the crystal's structure and ground state.", "In a crystal of molecules, the gap in r²SCAN+rVV10 was typically 35 to 45% narrower than by G₀W₀ in our tests."], "structure": {"cell": {"a": 8.667, "c": 28.663}, "sites": [["N", "18b", 0.0736, 0.2056, 0], ["H", "18b", 0.0133, 0.3854, 0.8261], ["H", "18b", 0.0223, 0.4136, 0.3771], ["H", "18b", -0.0024, 0.3817, 0.2151], ["H", "18b", 0.044, 0.3584, 0.2979], ["H", "18b", 0.148, 0.0206, 0.0695], ["H", "18b", 0.1895, 0.3935, 0.9454], ["H", "18b", 0.1659, 0.4804, 0.9998], ["Si", "6a", 0, 0, 0.457], ["C", "18b", 0.094, 0.4203, 0.1868], ["C", "18b", 0.1031, 0.3693, 0.9753], ["C", "18b", 0.1734, 0.4418, 0.7039], ["Cl", "6a", 0, 0, 0.1519], ["F", "18b", 0.1818, 0.0573, 0.4266]], "relaxed_in": "r²SCAN+rVV10", "starting_structure": "a measured one from the Crystallography Open Database"}, "values": {"gap_slope_with_pressure_meV_per_GPa": 258, "gap_slope_with_log_volume_eV": -3.51, "least_direct_gap_slope_with_log_volume_eV": -3.51, "hydrostatic_bulk_modulus_GPa": 13.6}, "ground_state": {"method": "r²SCAN+rVV10", "program": "dft", "energy_above_hull_meV_per_atom": 133, "band_gap_eV": 5.73, "magnetic_order": "none"}, "notes_on_the_results": {"notes": ["With 2% less and more volume (steps of 0.02 in ln V), and the shape and atoms relaxed, the pressure changes by +0.29 and −0.25 GPa, which is a bulk modulus of 13.6 GPa. Each 1% of volume changes a by 0.33% and c by 0.34%.", "The r²SCAN+rVV10 gap changes by +70 meV when squeezed and by −71 meV when stretched, so dE/d ln V is −3.51 eV and dE/dP is 257.6 meV per GPa.", "The gap stays direct, so the least direct gap has nearly the same slope."]}, "run_times": {"this_property": ["r²SCAN+rVV10 relaxation in a fixed cell, 7 runs (76 atoms, 108 k-points): from 20 s (2 steps) to 1.7 min (6 steps) on 16 vCPUs, summing to 6.3 min.", "r²SCAN+rVV10 single point with band energies, 3 runs (76 atoms, 16 k-points, bands at 14 k-points): 17 to 36 s each on 16 vCPUs (Intel Xeon), summing to 79 s.", "Together these used 2.0 vCPU-hours."]}}